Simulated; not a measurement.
{"formula": "CaScSi3O8(OH)", "space_group": "P-1", "property": "large polarons", "method": {"name": "r²SCAN, by Fröhlich's model and Feynman's solution of it, from the band masses, the Born charges and the vibrations at Γ", "program": "dft", "known_error": "In our tests on six simple semiconductors and halides, the electrons' coupling lay within 20% of the value that follows from measurements in five (listed by Devreese, arXiv:cond-mat/0004497) and was half of it in CuCl (whose measured phonon we took from memory), and holes, edges of d or f bands and compounds of Pb, Bi or Po weren't tested."}, "notes": ["Masses are in electron masses, at the polar phonons' energy from each band edge, and α is the Fröhlich coupling. The model leaves out short-range forces, which can trap a carrier whatever its α.", "Here k is in the reciprocal vectors of the cell that is given.", "The remaining notes are on the crystal's structure and ground state.", "The gap in r²SCAN is typically 20 to 30% too narrow, by our tests."], "caution": "Some of these results are doubtful; see the notes after them.", "values": {"electron_frohlich_coupling": null, "electron_polaron_binding_meV": null, "electron_polaron_mass_m_e": null, "hole_frohlich_coupling": 8.3, "hole_polaron_binding_meV": null, "hole_polaron_mass_m_e": null, "mean_longitudinal_polar_phonon_meV": 75}, "structure": {"cell": {"a": 6.775, "b": 7.081, "c": 7.476, "alpha": 104.43, "beta": 93.29, "gamma": 92.39}, "sites": [["Ca", "2i", 0.1598, 0.0867, 0.3315], ["Sc", "2i", 0.146, 0.5953, 0.359], ["H", "2i", 0.4707, 0.8372, 0.3057], ["Si", "2i", 0.1318, 0.2601, 0.9566], ["Si", "2i", 0.3232, 0.9119, 0.7442], ["Si", "2i", 0.358, 0.4781, 0.7227], ["O", "2i", 0.0629, 0.7604, 0.1828], ["O", "2i", 0.1008, 0.3274, 0.1742], ["O", "2i", 0.1654, 0.8745, 0.5656], ["O", "2i", 0.1712, 0.4214, 0.5641], ["O", "2i", 0.2171, 0.0391, 0.9227], ["O", "2i", 0.2969, 0.4048, 0.9023], ["O", "2i", 0.3991, 0.7138, 0.7861], ["O", "2i", 0.4461, 0.628, 0.3513], ["O", "2i", 0.4733, 0.9734, 0.2886]], "relaxed_in": "r²SCAN", "starting_structure": "a calculated one from the Materials Project"}, "ground_state": {"method": "r²SCAN", "program": "dft", "energy_above_hull_meV_per_atom": 0, "magnetic_order": "none"}, "notes_on_the_results": {"notes": ["ε∞ is 2.87 and ε₀ is 8.01, and 1/ε∞ − 1/ε₀, as a mean over directions, is 0.224. The longitudinal polar modes that screen most lie between 32 and 143 meV. One mean stands for them only roughly.", "Electrons, at the zone-boundary point k = (0.5, 0, −0.5): the conductivity mass is 6.9, and α uses ⟨√m⟩² = 9.5. Summed over the polar modes, α is 9.79, and with a mean phonon of 75 meV the length √(ħ/2mω) is 2.3 Å. The polaron is bound by 976 meV, and its mass is 1700. With the band's anisotropy, the coupling is taken to add to the polaron's mass as α = 11.63 would in a round band. By direction and band, the masses run from about 3.6 to 46 or more, so one mass stands for them only roughly. The polaron's binding and mass are unsure, since so strongly coupled a carrier may well trap itself and hop, which a large polaron's model doesn't describe. None of these numbers for the electrons counts as a value, since in r²SCAN another valley at a point near k = (0.11, 0.04, −0.29), or a flat stretch of the band, lies within 0.05 eV of their edge, and the model leaves that out.", "Holes, at Γ: the conductivity mass is 5.8, and α uses ⟨√m⟩² = 6.8. Summed over the polar modes, α is 8.30, and with a mean phonon of 75 meV the length √(ħ/2mω) is 2.7 Å. The polaron is bound by 767 meV, and its mass is 480. With the band's anisotropy, the coupling is taken to add to the polaron's mass as α = 9.45 would in a round band. By direction and band, the masses run from about 3.1 to 14 or more, so one mass stands for them only roughly. The polaron's binding and mass count as no value, since so strongly coupled a carrier may well trap itself and hop, which a large polaron's model doesn't describe."]}, "run_times": {"this_property": ["r²SCAN DFPT Γ-point phonons, permittivity and Born charges with their ground state (30 atoms, 36 k-points, further k-points of its own for the field's response): 70 s on 16 vCPUs (Intel Xeon).", "r²SCAN single point with band energies, 4 runs (30 atoms, 36 k-points): from 11 s to 26 s (both of those: bands at 189 k-points) on 16 vCPUs, summing to 62 s.", "Together these used 35 vCPU-minutes."]}}